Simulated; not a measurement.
{"formula": "Ag3SnSb", "space_group": "P2_1/m", "property": "relaxed structure and formation energy", "method": {"name": "r²SCAN", "program": "dft", "known_error": "On compounds other than oxides and halides in our tests, it missed measured formation enthalpies by 0.06 eV per atom and volumes by 1.6% on average. Its competing phases and elements may have used any of our builds. Put on one zero, their energies agreed within 0.13 meV per atom in nine of ten, but about one magnetic run in fifty ended in another state."}, "notes": ["A learned potential took the relaxation's first steps, and DFT finished it. No distortion of lower symmetry was looked for, except any that an order of spins or orbitals brings, so the crystal may be unstable against one.", "The values with spin–orbit coupling rest on a further run, with no atom moved. All the others leave it out.", "The hull is built from a list of measured and predicted phases of these elements, in the same method. Most of those were relaxed by a learned potential and then loosely by DFT, which in a few left the potential's cell as it was.", "In our tests the cohesive energies of 22 transition metals missed by 0.4 eV per atom on average, and a compound carries its elements' errors in proportion.", "The states at the Fermi level are averaged over about 0.1 eV.", "A label such as Ag1 counts that element's sites, in the structure's order.", "The formation energy is relative to fcc Ag, grey Sn and rhombohedral Sb.", "Our list of phases has no other structure of this formula, so none was compared.", "r²SCAN puts grey tin, the reference for Sn, about 0.1 eV per atom too far below white tin, the metal (against the real difference in Mehl et al., arXiv:2010.07168). So a metal's formation energy can be about 0.1 eV too high for each Sn atom, as our fit to measured intermetallics also finds, with a wide scatter. That changes its energy above the hull only where elemental Sn is a competing phase."], "values": {"formation_energy_eV_per_atom": 0.107, "energy_above_hull_meV_per_atom": 114, "cohesive_energy_eV_per_atom": 2.78, "band_gap_eV": 0.0, "states_at_fermi_level_per_eV_per_atom": 0.36, "unenhanced_sommerfeld_coefficient_mJ_per_K2_per_mol_of_atoms": 0.85, "density_g_per_cm3": 8.71, "volume_Å3_per_atom": 21.52, "magnetic_order": "none", "formation_energy_with_spin_orbit_eV_per_atom": 0.109, "band_gap_with_spin_orbit_eV": 0.0, "states_at_fermi_level_with_spin_orbit_per_eV_per_atom": 0.36, "dimensions_of_bonding": 3, "is_polar": false, "nearest_neighbours_Å": {"Ag–Sb": 2.86, "Ag–Sn": 2.89}, "neighbours": {"Ag1": "3 Sb (1 at 2.86 and 2 at 2.96 Å), 5 Ag at 2.87 to 3.07 Å and 2 Sn at 2.98 Å", "Ag2": "4 Sn (1 at 2.89, 1 at 3.02 and 2 at 3.05 Å), 7 Ag at 2.96 to 3.07 Å and 1 Sb at 3.03 Å [cuboctahedron]", "Ag3": "3 Sb (1 at 2.86 and 2 at 3.01 Å), 4 Ag (1 at 2.87, 2 at 3.00 and 1 at 3.03 Å) and 3 Sn (2 at 2.98 and 1 at 3.10 Å)", "Sn": "9 Ag at 2.89 to 3.10 Å and 2 Sn at 3.23 Å", "Sb": "7 Ag at 2.86 to 3.03 Å"}, "shortest_distances_of_other_pairs_Å": {"Sb–Sb": 3.7}, "lowest_mixture_of_other_formulas": [{"formula": "Ag", "share_of_atoms": 0.6}, {"formula": "SnSb", "space_group": "C2/m", "share_of_atoms": 0.4, "formation_energy_eV_per_atom": -0.019, "structure_is_by_analogy": true}], "energy_above_that_mixture_meV_per_atom": 114}, "structure": {"cell": {"a": 5.896, "b": 4.34, "c": 8.555, "beta": 100.59}, "sites": [["Ag", "2e", 0.0456, 0.25, 0.223], ["Ag", "2e", 0.1458, 0.25, 0.5827], ["Ag", "2e", 0.563, 0.25, 0.2386], ["Sn", "2e", 0.6628, 0.25, 0.6068], ["Sb", "2e", 0.2445, 0.25, 0.9427]], "relaxed_in": "r²SCAN", "before_relaxation": {"source": "a calculated one from the Alexandria database", "space_group": "P2_1/m", "cell": {"a": 5.972, "b": 4.405, "c": 8.528, "beta": 99.79}, "sites": [["Ag", "2e", 0.0403, 0.25, 0.2257], ["Ag", "2e", 0.1546, 0.25, 0.581], ["Ag", "2e", 0.556, 0.25, 0.234], ["Sn", "2e", 0.6708, 0.25, 0.6103], ["Sb", "2e", 0.2343, 0.25, 0.9397]]}}, "notes_on_the_results": {"notes": ["No lower state came from starting with parallel or opposed spins."]}, "run_times": {"relaxation_and_ground_state": ["The learned potential PET-MAD, first guess at the structure, which DFT may not use (10 atoms): 15 s on 4 vCPUs (AMD EPYC).", "r²SCAN single point, 4 runs (10 atoms): from 13 s (144 k-points, light settings) to 16 s (150 k-points, light settings) on 4 vCPUs (Intel Xeon), summing to 57 s.", "r²SCAN single point, 9 runs: from 9 s (10 atoms, 150 k-points, spin-polarised, light settings) to 40 s (20 atoms, 72 k-points, spin-polarised, light settings) on 16 vCPUs, summing to 3.0 min.", "r²SCAN relaxation, 2 runs (10 atoms): 18 s (200 k-points, 5 steps) and 27 s (420 k-points, 4 steps) on 16 vCPUs (Intel Xeon).", "r²SCAN single point with band energies (10 atoms, 210 k-points, bands at 306 k-points): 21 s on 16 vCPUs (Intel Xeon).", "r²SCAN single point with density of states (10 atoms, 80 k-points, 640-point k-mesh for the density of states): 37 s on 16 vCPUs (Intel Xeon).", "r²SCAN+SOC single point with density of states (10 atoms, 80 k-points, 640-point k-mesh for the density of states): 62 s on 16 vCPUs (Intel Xeon).", "Together these used 97 vCPU-minutes."]}}